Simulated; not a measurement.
{"formula": "Mn4SiO4(TeO3)Br2", "space_group": "P2_1/m", "property": "refractive index and optical absorption", "method": {"name": "r²SCAN+U+rVV10 by independent particles, moved to HSE06's gap, without excitons, local fields, phonons or spin–orbit coupling", "program": "dft", "known_error": "We have no test on magnets, and in our tests on 54 other crystals with direct gaps over 1.2 eV, it missed the refractive index measured below the gap by 3% on average."}, "notes": ["In a magnet one shift for all transitions is crude, and those within an ion's own shell, which colour many such crystals, are missing. Its magnetic order, with its orbitals, has less symmetry than the given structure, and so adds to any difference between polarisations. Domains, or warmth, would average that part out. Local fields would lower the index and the absorption most for light polarised perpendicular to its layers. In our tests on four layered semiconductors, that index less the one within the layers was 0.2 to 0.6 too high, so a large birefringence may be half the real one, and a small one many times too small or of the wrong sign. If p, d or f levels of Te form a band edge, spin–orbit coupling mixes them, which can brighten a weak or forbidden transition, though not one that parity forbids, and can shrink the spread between polarisations.", "The onsets share the error of HSE06's gap. We have no test on such magnets, and in our tests on 44 magnetic insulators of 3d metals HSE06 missed the measured gap by 0.7 eV on average.", "The remaining notes are on the crystal's structure and ground state.", "In our tests on oxides of divalent Mn or Ni, the gap in r²SCAN with a U was mostly too narrow, by up to 1.8 eV.", "r²SCAN+U+rVV10 can choose the wrong magnetic order, or give one to a crystal that really has none."], "caution": "The crystal's structure or ground state is in some doubt; see the notes after the results.", "values": {"refractive_index_at_long_wavelengths": 1.98, "electronic_permittivity": 3.9, "refractive_index_at_589_nm": 2.03, "refractive_index_at_589_nm_by_polarisation": {"along b": 1.98, "at 22° from c": 1.99, "at 18° from a": 2.12}, "birefringence_at_long_wavelengths": 0.117, "birefringence_at_589_nm": 0.136, "abbe_number": 24, "onset_of_direct_absorption_at_1_per_μm_eV": 3.83, "onset_above_band_gap_eV": 0.05, "onset_of_direct_absorption_at_10_per_μm_eV": 4.49, "direct_absorption_at_589_nm_per_μm": 0, "efficiency_of_an_ideal_solar_cell_0.5_μm_thick_by_direct_absorption_percent": 0.2}, "structure": {"cell": {"a": 5.546, "b": 6.452, "c": 12.788, "beta": 93.67}, "sites": [["Mn", "2e", 0.0407, 0.25, 0.3218], ["Mn", "2e", 0.1495, 0.25, 0.8338], ["Mn", "4f", 0.3565, 0.0047, 0.133], ["Si", "2e", 0.8448, 0.25, 0.061], ["O", "2e", 0.1206, 0.25, 0.1143], ["O", "2e", 0.4909, 0.25, 0.7642], ["O", "2e", 0.848, 0.25, 0.9323], ["O", "4f", 0.1048, 0.5475, 0.2726], ["O", "4f", 0.2934, 0.5363, 0.9091], ["Te", "2e", 0.7051, 0.25, 0.652], ["Br", "2e", 0.1545, 0.25, 0.5196], ["Br", "2e", 0.5764, 0.25, 0.3233]], "relaxed_in": "r²SCAN+U+rVV10 (U = 1.7 eV on Mn)", "starting_structure": "a measured one from the Crystallography Open Database"}, "ground_state": {"method": "r²SCAN+U+rVV10", "program": "dft", "energy_above_hull_meV_per_atom": 0, "magnetic_order": "antiferromagnetic"}, "notes_on_the_results": {"notes": ["Every transition is moved up by 0.94 eV, which makes the least direct gap 3.80 eV, as in HSE06. That is also its band gap, to within 0.02 eV.", "The transition across r²SCAN+U+rVV10's least direct gap is weak: its Kane energy 2|p|²/m is 0.01 eV, as a mean over polarisations. The first transition at that point whose mean Kane energy is 1 eV or more lies 1.02 eV higher.", "Some polarisation reaches 1 per μm at 3.81 eV, and at 4.11 eV all of them do, a spread of 0.30 eV. The first polarisation lies at 37° from a and the last at 42° from a, 75° apart. In between, the strongest absorption falls back to 1.7 per μm, at 3.97 eV.", "Up to 11 eV, the mean ε₂, smoothed, has peaks of 3.7 at 5.6 eV, 3.2 at 6.3 eV and 4.3 at 10.1 eV.", "The remaining notes are on the crystal's structure and ground state.", "In its magnetic order, a distortion strains the crystal by up to 0.2% and shifts atoms by up to 0.02 Å, which is averaged out in the structure that is given."]}, "run_times": {"this_property": ["HSE06 single point with band energies (60 atoms, 6 k-points, bands at 8 k-points, spin-polarised): 3.5 min on 32 vCPUs (AMD EPYC).", "r²SCAN+U+rVV10 single point with independent-particle optics (60 atoms, 48 k-points, 269 empty bands, spin-polarised): 67 min on 32 vCPUs (AMD EPYC).", "r²SCAN+U+rVV10 single point with independent-particle optics (60 atoms, 48 k-points, 1 k-point for the optics, 176 empty bands, spin-polarised): 8.3 min on 16 vCPUs (AMD EPYC).", "Together these used 40 vCPU-hours."]}}